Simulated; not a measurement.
{"formula": "NbCuP2", "space_group": "Pnma", "property": "optical response and colour of a metal", "method": {"name": "r²SCAN", "program": "dft", "known_error": "In our tests on 21 metals, its reflectance near 633 nm missed the measured one by 4 percentage points in the median, but by 19 to 28 in copper, TiN and AuAl₂, and in an earlier test by 38 in VN."}, "notes": ["The spectrum is that of independent particles, without local fields or spin–orbit coupling. The free electrons' damping isn't calculated, but taken as 0.1 eV. The transitions between bands are smeared by 0.1 eV, and their lifetimes, which would smooth peaks and dips, are left out.", "A reflectance is a flat surface's at normal incidence, and the colour is that of its mirror reflection in daylight. They and ε are means over polarisations. The film is free-standing and has that mean ε, and the sunlight is AM1.5G. The sphere is far smaller than the wavelength, and a value for a range is a mean over photon energy.", "r²SCAN puts the filled d bands of Cu too high, so any transitions from them begin too low, in a true metal by some tenths of an eV.", "The lowest plasmon is taken as the first energy at which ε₁ rises through zero with an ε₂ under 2, or under 5 if that zero is sharp. The strongest peak of energy loss can lie far higher. Over 8 eV ε₁ often grazes zero, so the plasmon can be many eV wide, and another zero could have counted. Its energy hasn't been tested against measurement."], "values": {"unscreened_plasma_energy_of_free_electrons_eV": 3.19, "least_unscreened_plasma_energy_over_polarisations_eV": 2.98, "polarisation_of_plasmon_and_onset": "along b", "lowest_plasmon_eV": 20.49, "interband_onset_eV": null, "reflectance_percent": {"450 nm": 49, "550 nm": 50, "633 nm": 51, "650 nm": 51}, "permittivity_at_633_nm": {"ε1": 5.1, "ε2": 21}, "interband_ε2": {"0.5 eV": 41, "0.75 eV": 36, "1 eV": 38, "1.25 eV": 30, "1.5 eV": 26, "2 eV": 20, "3 eV": 16, "5 eV": 13}, "colour_CIELAB": {"L*": 76, "a*": 0, "b*": 1, "C*": 1}, "sunlight_absorbed_by_an_opaque_piece_percent": 46, "daylight_through_a_10_nm_film_percent": 22, "width_of_hyperbolic_range_eV": 0.0, "absorption_of_a_small_sphere_in_water_um2_per_um3": {"400 to 700 nm": 12, "700 to 1350 nm": 4.7}, "mean_interband_ε2_from_800_to_2500_nm": 34}, "structure": {"cell": {"a": 5.628, "b": 3.369, "c": 12.213}, "sites": [["Nb", "4c", 0.0111, 0.25, 0.1687], ["Cu", "4c", 0.0305, 0.25, 0.4127], ["P", "4c", 0.1498, 0.25, 0.6959], ["P", "4c", 0.1803, 0.25, 0.9665]], "relaxed_in": "r²SCAN", "starting_structure": "a calculated one from the Alexandria database"}, "ground_state": {"method": "r²SCAN", "program": "dft", "energy_above_hull_meV_per_atom": 91, "magnetic_order": "none"}, "notes_on_the_results": {"notes": ["The free electrons' plasma energy is 3.19 eV (3.1 along a, 3.5 along b and 3.0 along c). The plasmon is given for light polarised along b, where the crystal conducts best. That polarisation's ε₁ first rises through zero at 0.63 eV, but with an ε₂ of 38 that is too damped to count as a plasmon. The lowest zero that is sharp, or has little loss, is the plasmon at 20.49 eV.", "For light polarised along b, the ε₂ of the transitions between bands is already over 1 at 0.3 eV, the lowest energy that is looked at, so no onset is given. A clear window, in which it stays under 1 just above the plasmon, is looked for only where the plasmon lies under 5 eV.", "At 633 nm, by axis, ε is 7.8 + 17i along a, 2.2 + 26i along b and 5.4 + 19i along c. Depending on the polarisation, it reflects 46% along a, 57% along b and 49% along c, a contrast of 10 points by the unrounded values.", "The absorption of a small sphere of it in water has no strong, clear peak between 0.5 and 5 eV, but rises to 39 μm² per μm³ by 5 eV. The sphere's plasmon needs ε₁ near −3.5 and a small ε₂.", "From 4.55 eV to 5.36 eV, ε₁ is negative for one polarisation and positive for another, and that is the widest of several such stretches. But to count as hyperbolic it has to be larger in size than ε₂ in both, and no such range is 0.05 eV wide. Within that stretch it comes nearest at 4.80 eV, where ε is −0.98 + 14i along a, 0.17 + 13i along b and 0.94 + 14i along c."]}, "run_times": {"this_property": ["r²SCAN single point with independent-particle optics (16 atoms, 264 k-points, 132-point k-mesh for the optics, 178 bands, k·p interpolation between the k-points): 2.2 min on 4 vCPUs (Intel Xeon)."]}}